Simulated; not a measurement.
{"formula": "NaLi2TiF8", "space_group": "P2/m", "property": "Bader charges", "method": {"name": "r²SCAN, with Bader's analysis of the density", "program": "our DFT code", "known_error": "In our tests on over 100 crystals, our DFT code's and VASP's mean charges of an element differed by 0.01 e in the median, and by about 0.3 e at most, in perchlorates, where our DFT code's match a calculation with all the electrons."}, "notes": ["Sites are numbered by element in the order of the structure's list, and are given only where an element's atoms differ by 0.05 e or more.", "A Bader charge is not an oxidation state: in a salt it's usually smaller, and in an alloy it also counts how the atoms share the space.", "Our own script averages the atoms' charges, and gives any maximum of the density on a bond between two like atoms of a non-metal or metalloid to those atoms.", "The remaining notes are on the crystal's structure and ground state.", "Where the moments lie on non-metals, the gap in r²SCAN can be far narrower than a hybrid functional's.", "r²SCAN can choose the wrong magnetic order, or give one to a crystal that really has none."], "caution": "The crystal's structure or ground state is in some doubt; see the notes after the results.", "values": {"mean_charges_e": {"Na": 0.92, "Li": 0.92, "Ti": 2.56, "F": -0.67}, "charges_of_unlike_sites_e": {"F1": -0.46, "F2": -0.74, "F3": -0.73}, "mean_basin_volumes_Å3": {"Na": 8.4, "Li": 3.0, "Ti": 6.4, "F": 14.8}}, "structure": {"cell": {"a": 4.591, "b": 6.499, "c": 4.663, "beta": 90.1}, "sites": [["Na", "1a", 0, 0, 0], ["Li", "2l", 0.5, 0.2731, 0.5], ["Ti", "1b", 0, 0.5, 0], ["F", "2m", 0.3362, 0, 0.3698], ["F", "2n", 0.278, 0.5, 0.2958], ["F", "4o", 0.2057, 0.2908, 0.8133]], "relaxed_in": "r²SCAN", "starting_structure": "a calculated one from the Alexandria database"}, "ground_state": {"method": "r²SCAN", "program": "our DFT code", "energy_above_hull_meV_per_atom": 42, "magnetic_order": "ferromagnetic", "kind_of_order_is_decided_in_this_method": false}, "notes_on_the_results": {"notes": ["The remaining notes are on the crystal's structure and ground state.", "The magnetic order is undecided, since the lowest states are too close to rank with confidence.", "The gap depends on the order: in r²SCAN and on the same k-points, another state, with opposed spins and no net moment, has a gap that is 0.08 eV wider."]}, "run_times": {"this_property": ["Our DFT code, r²SCAN single point with Bader charges (12 atoms, 256 k-points, spin-polarised): 8 s on 16 vCPUs (AMD EPYC)."]}}